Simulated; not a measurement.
{"material": "Ir on Cd₂SeTe(110)", "family": "semiconductors under one contact", "design": {"semiconductor": "Cd2SeTe", "face": "(110)", "contact": "Ir"}, "name": "Ir on Cd₂SeTe(110)", "semiconductor": "Cd2SeTe", "semiconductor_face": "(110)", "contact": "Ir", "contact_structure": "fcc", "contact_space_group": "Fm-3m", "spin": "none, so any magnetic order is left out", "terminating_element": null, "segregated_element": null, "method": "Periodic cells of alternating semiconductor and contact, each with two interfaces and its own orientation of the contact, which takes the strain. The learned potential PET-MAD chose each cell's endings and arrangement. Our DFT code then relaxed all but the semiconductor's middle in r²SCAN (PAW, 480 eV). A barrier joins r²SCAN's Fermi level to the bulk's HSE06 band edges through the electrostatic potential in that middle, with spin–orbit coupling in the valence edge. It and the interface energy are means of the cell's two interfaces. The interface energy is against the bulk semiconductor and the strained contact, whose strain energy is the learned potential's, at the chemical potentials given, and against the pure element for any added atoms. A relaxation has settled once its forces are under 0.12 eV/Å and the next step promises under 0.03 eV, or once they are under 0.35 eV/Å and two steps have gained under 0.03 eV.", "check_against_measurements": {"summary": "The calculated electron barriers were compared with 84 published values, for cleanly laid metals and a few silicides on 16 semiconductors, and their difference between two semiconductors under one contact was 0.42 eV off (root mean square), or 0.38 eV without two partly finished cases. Diamond, SiC, GaN and ZnO were then set aside, as their barriers had been 0.6 to 1.2 eV off in separate checks of changing the contact, and on the other eleven it was 0.30 eV off, against 0.58 eV for predicting none, with barriers that were 0.16 eV too low on average, and nearly 0.4 eV on ZnS, ZnTe and CdTe. The difference between two contacts on one III–V crystal was worse than predicting none, and so was that between two nitrides or other such compounds on Si or Ge. On Ge, counting a later comparison, six of the seven contacts that were calculated under 0.35 eV measure 0.49 to 0.60. The ordered alloys, InAs, GaSb, AlSb, AlP, BP, BAs, BeTe, CdSe, the polar faces of CdS, compound contacts on any of these but Si and Ge, hole barriers, interface energies and the effect of changing the face are unchecked.", "properties": {"electron barrier": {"bar": "missed, with an error in a change of 0.42 eV, against a bar of 0.40 and 1.50 for predicting no change, once two partly finished cases are counted", "least_change_taken_as_resolved": "0.45 eV"}}, "failed": {"a barrier's change between two contacts on one III–V crystal": "an error in a change of 0.22 eV, against a bar of 0.40 and 0.17 for predicting no change", "a barrier's change between two nitrides or other such compounds on Si or Ge": "an error in a change of 0.36 eV, against a bar of 0.40 and 0.26 for predicting no change"}}, "notes": ["with one cell, the barrier is that of the arrangement found, and another search could give a different one", "every interface is clean and at 0 K; the search lets the outer 3 to 4 Å of each crystal mix, which for a reactive metal can take up most or all of the contact, as that may be only 11 Å thick", "the search is short and can miss the lowest arrangement, and the barriers have no image lowering or band bending", "the k-mesh is shifted to leave out the zone's centre, so states at a band's very edge aren't sampled; a negative barrier means that the Fermi level lies in the band, and its size is rough", "VASP supplied the band edges' small steps from the k-mesh to the true extrema, and the spin–orbit shift", "Cd₂SeTe is an ordered crystal, which stands for the alloy with equal parts", "a parent compound's calculated gap is 0.2 to 0.4 eV too narrow, so this crystal's is probably narrower than the real alloy's"], "caution": "Some of these results are doubtful; see the notes after them.", "electron_barrier_eV": -0.31, "hole_barrier_eV": 1.41, "hse06_band_gap_eV": 1.1, "interface_energy_J_per_m2": 1.69, "values_are": "means over the cells", "cells_without_a_result": 0, "barrier_standard_error_eV": 0.14, "barrier_standard_error_is": "from the 0.14 eV by which such a contact's cells usually scatter", "chemical_potentials_against_the_elements_eV": {"Cd": -0.43, "Se": -0.87, "Te": -0.87, "Ir": 0.0}, "cells": [{"contact_face": "(110)", "contact_strains_percent": [1.4, 0.7], "area_angstrom2": 85.4, "formula": "Cd39Ir80Se19Te22", "electron_barrier_eV": -0.31, "hole_barrier_eV": 1.41, "interface_energy_J_per_m2": 1.69, "k_mesh": [4, 2, 1], "largest_force_eV_per_angstrom": 0.076, "relaxation_settled": true, "thickest_mixed_layer_angstrom": 0.0, "contact_atoms": 80, "contact_atoms_over_3.6_angstrom_from_the_semiconductors": 55, "structure_from_the_learned_potential": {"lattice_angstrom": [[4.501, 6.324, 0.0], [-9.002, 6.324, 0.0], [-2.296, 1.938, 43.458]], "species": ["Ir", "Ir", "Ir", "Ir", "Ir", "Ir", "Ir", "Ir", "Ir", "Ir", "Ir", "Ir", "Ir", "Ir", "Ir", "Ir", "Ir", "Ir", "Ir", "Ir", "Ir", "Ir", "Ir", "Ir", "Te", "Te", "Te", "Cd", "Cd", "Te", "Cd", "Se", "Cd", "Se", "Cd", "Se", "Cd", "Te", "Cd", "Te", "Cd", "Te", "Cd", "Se", "Cd", "Se", "Cd", "Se", "Cd", "Cd", "Te", "Cd", "Te", "Cd", "Te", "Se", "Cd", "Se", "Cd", "Se", "Cd", "Cd", "Te", "Cd", "Te", "Cd", "Te", "Se", "Cd", "Se", "Cd", "Se", "Cd", "Cd", "Te", "Cd", "Te", "Cd", "Te", "Se", "Cd", "Se", "Cd", "Se", "Cd", "Cd", "Cd", "Te", "Te", "Cd", "Te", "Cd", "Se", "Cd", "Se", "Cd", "Se", "Cd", "Te", "Se", "Cd", "Te", "Cd", "Te", "Ir", "Ir", "Ir", "Ir", "Ir", "Ir", "Ir", "Ir", "Ir", "Ir", "Ir", "Ir", "Ir", "Ir", "Ir", "Ir", "Ir", "Ir", "Ir", "Ir", "Ir", "Ir", "Ir", "Ir", "Ir", "Ir", "Ir", "Ir", "Ir", "Ir", "Ir", "Ir", "Ir", "Ir", "Ir", "Ir", "Ir", "Ir", "Ir", "Ir", "Ir", "Ir", "Ir", "Ir", "Ir", "Ir", "Ir", "Ir", "Ir", "Ir", "Ir", "Ir", "Ir", "Ir", "Ir", "Ir"], "cartesian_positions_angstrom": [[-3.697, 6.1, -18.295], [-3.689, 10.854, -18.27], [-1.434, 4.52, -18.274], [-1.428, 9.287, -18.242], [0.824, 7.7, -18.266], [3.076, 6.102, -18.259], [0.832, 2.96, -18.256], [-5.935, 7.703, -18.219], [-3.688, 8.468, -16.994], [-1.412, 6.873, -17.004], [-1.424, 2.158, -16.973], [0.823, 5.308, -16.896], [-8.168, 6.898, -16.882], [-5.916, 5.31, -16.87], [-5.942, 10.109, -16.864], [-3.71, 3.738, -16.852], [-3.61, 6.096, -15.638], [-3.684, 10.899, -15.614], [0.852, 2.915, -15.593], [0.742, 7.681, -15.583], [3.039, 6.175, -15.581], [-1.412, 4.499, -15.568], [-5.829, 7.707, -15.535], [-1.55, 9.167, -15.505], [-1.371, 6.788, -14.112], [-3.886, 8.878, -14.036], [-1.903, 2.354, -14.083], [-5.673, 5.172, -13.993], [1.215, 5.076, -13.867], [-7.276, 8.036, -13.367], [-4.633, 12.081, -13.295], [-4.57, 4.799, -11.466], [-2.2, 3.471, -11.354], [0.126, 4.848, -11.317], [2.277, 3.281, -11.024], [-4.518, 11.08, -10.904], [-2.256, 9.693, -11.059], [-2.261, 1.74, -9.117], [-4.534, 6.105, -9.071], [-2.26, 7.796, -9.051], [0.098, 6.245, -9.02], [-6.716, 7.862, -8.887], [4.441, 6.371, -8.769], [-4.52, 4.721, -6.781], [-2.246, 9.532, -6.777], [-4.491, 11.042, -6.705], [2.244, 3.304, -6.687], [0.008, 4.773, -6.783], [-2.251, 3.284, -6.733], [-4.501, 6.213, -4.5], [-2.25, 7.905, -4.5], [-4.501, 12.537, -4.5], [-6.751, 7.905, -4.5], [0.0, 6.213, -4.5], [2.25, 7.905, -4.5], [-4.501, 4.744, -2.25], [-2.25, 9.598, -2.25], [-4.501, 11.068, -2.25], [2.25, 3.273, -2.25], [0.0, 4.744, -2.25], [-2.25, 3.273, -2.25], [-4.501, 6.213, 0.0], [-2.25, 7.905, 0.0], [-4.501, 12.537, 0.0], [-6.751, 7.905, 0.0], [0.0, 6.213, 0.0], [2.25, 7.905, 0.0], [-4.501, 4.744, 2.25], [-2.25, 9.598, 2.25], [-4.501, 11.068, 2.25], [2.25, 3.273, 2.25], [0.0, 4.744, 2.25], [-2.25, 3.273, 2.25], [-4.501, 6.213, 4.5], [-2.25, 7.905, 4.5], [-4.501, 12.537, 4.5], [-6.751, 7.905, 4.5], [0.0, 6.213, 4.5], [2.25, 7.905, 4.5], [-4.503, 4.71, 6.716], [-2.283, 9.617, 6.714], [-4.507, 11.101, 6.806], [2.265, 3.253, 6.762], [-0.002, 4.706, 6.716], [-2.244, 3.229, 6.76], [-4.586, 6.309, 8.83], [-0.009, 6.24, 8.88], [-2.27, 7.874, 8.93], [2.295, 7.826, 9.011], [-4.402, 12.492, 9.118], [-6.78, 8.012, 9.124], [-2.301, 3.457, 10.947], [-4.612, 4.768, 11.016], [-2.258, 9.535, 11.148], [-0.024, 4.838, 11.169], [2.243, 3.417, 11.36], [-4.417, 11.085, 11.433], [-4.753, 5.693, 13.474], [-2.696, 7.859, 13.507], [-2.577, 3.402, 13.748], [-0.726, 5.43, 13.68], [-6.717, 8.542, 14.026], [-3.471, 11.142, 14.055], [2.783, 6.471, 14.275], [-5.959, 10.418, 15.712], [-1.517, 2.469, 15.747], [-8.245, 7.27, 15.74], [-3.685, 8.843, 15.762], [-3.768, 4.11, 15.765], [-1.44, 7.251, 15.764], [-6.004, 5.669, 15.79], [0.808, 5.697, 15.832], [-1.473, 4.889, 17.022], [-1.477, 9.656, 17.029], [-3.728, 6.453, 17.025], [0.752, 3.315, 17.051], [-3.732, 11.207, 17.068], [0.751, 8.045, 17.077], [-5.968, 8.042, 17.072], [3.055, 6.46, 17.134], [-1.479, 2.536, 18.402], [-3.735, 8.829, 18.399], [-1.479, 7.277, 18.404], [-3.739, 4.092, 18.404], [-5.988, 10.412, 18.406], [-8.213, 7.262, 18.426], [-5.964, 5.679, 18.454], [0.754, 5.672, 18.464], [0.771, 3.307, 19.782], [3.022, 6.469, 19.789], [-1.49, 4.887, 19.769], [0.773, 8.057, 19.787], [-3.72, 6.472, 19.78], [-1.48, 9.624, 19.779], [-5.972, 8.044, 19.78], [-3.727, 11.205, 19.783], [-1.48, 2.515, 21.15], [0.772, 5.68, 21.156], [-3.727, 4.097, 21.148], [-1.48, 7.259, 21.151], [-5.979, 5.671, 21.16], [-3.723, 8.842, 21.136], [-8.229, 7.258, 21.138], [-5.977, 10.42, 21.126], [0.773, 8.044, 22.472], [-1.473, 4.886, 22.46], [-1.475, 9.624, 22.479], [-3.725, 6.469, 22.473], [-3.728, 11.213, 22.488], [-5.981, 8.053, 22.478], [3.024, 6.47, 22.479], [0.769, 3.305, 22.472], [-1.473, 7.254, 23.843], [-3.718, 4.09, 23.831], [-3.722, 8.846, 23.821], [-5.974, 5.677, 23.846], [-5.981, 10.423, 23.816], [-8.236, 7.263, 23.849], [0.77, 5.669, 23.852], [-1.473, 2.518, 23.848]]}, "structure_relaxed_in_r2scan": {"lattice_angstrom": [[4.501, 6.324, 0.0], [-9.002, 6.324, 0.0], [-2.297, 1.941, 43.41]], "species": ["Ir", "Ir", "Ir", "Ir", "Ir", "Ir", "Ir", "Ir", "Ir", "Ir", "Ir", "Ir", "Ir", "Ir", "Ir", "Ir", "Ir", "Ir", "Ir", "Ir", "Ir", "Ir", "Ir", "Ir", "Te", "Te", "Te", "Cd", "Cd", "Te", "Cd", "Se", "Cd", "Se", "Cd", "Se", "Cd", "Te", "Cd", "Te", "Cd", "Te", "Cd", "Se", "Cd", "Se", "Cd", "Se", "Cd", "Cd", "Te", "Cd", "Te", "Cd", "Te", "Se", "Cd", "Se", "Cd", "Se", "Cd", "Cd", "Te", "Cd", "Te", "Cd", "Te", "Se", "Cd", "Se", "Cd", "Se", "Cd", "Cd", "Te", "Cd", "Te", "Cd", "Te", "Se", "Cd", "Se", "Cd", "Se", "Cd", "Cd", "Cd", "Te", "Te", "Cd", "Te", "Cd", "Se", "Cd", "Se", "Cd", "Se", "Cd", "Te", "Se", "Cd", "Te", "Cd", "Te", "Ir", "Ir", "Ir", "Ir", "Ir", "Ir", "Ir", "Ir", "Ir", "Ir", "Ir", "Ir", "Ir", "Ir", "Ir", "Ir", "Ir", "Ir", "Ir", "Ir", "Ir", "Ir", "Ir", "Ir", "Ir", "Ir", "Ir", "Ir", "Ir", "Ir", "Ir", "Ir", "Ir", "Ir", "Ir", "Ir", "Ir", "Ir", "Ir", "Ir", "Ir", "Ir", "Ir", "Ir", "Ir", "Ir", "Ir", "Ir", "Ir", "Ir", "Ir", "Ir", "Ir", "Ir", "Ir", "Ir"], "cartesian_positions_angstrom": [[-3.714, 6.127, -18.259], [-3.712, 10.881, -18.256], [-1.45, 4.547, -18.256], [-1.449, 9.297, -18.241], [0.806, 7.717, -18.254], [3.06, 6.128, -18.25], [0.802, 2.984, -18.234], [-5.955, 7.714, -18.218], [-3.711, 8.508, -16.969], [-1.446, 6.906, -16.966], [-1.448, 2.176, -16.963], [0.815, 5.34, -16.902], [-8.18, 6.915, -16.894], [-5.931, 5.325, -16.878], [-5.975, 10.126, -16.861], [-3.727, 3.784, -16.873], [-3.633, 6.152, -15.573], [-3.709, 10.917, -15.603], [0.812, 2.916, -15.554], [0.732, 7.705, -15.582], [3.049, 6.205, -15.553], [-1.44, 4.519, -15.57], [-5.902, 7.727, -15.538], [-1.536, 9.216, -15.498], [-1.344, 6.781, -14.107], [-3.874, 8.807, -14.122], [-1.86, 2.33, -14.128], [-5.712, 5.207, -14.019], [1.211, 5.078, -13.904], [-7.308, 8.069, -13.342], [-4.608, 12.052, -13.264], [-4.542, 4.77, -11.43], [-2.154, 3.483, -11.39], [0.149, 4.844, -11.272], [2.302, 3.275, -11.036], [-4.466, 11.013, -10.866], [-2.2, 9.628, -11.119], [-2.242, 1.713, -9.137], [-4.523, 6.047, -9.073], [-2.261, 7.774, -9.046], [0.098, 6.229, -9.004], [-6.694, 7.838, -8.885], [4.462, 6.343, -8.785], [-4.513, 4.703, -6.748], [-2.248, 9.534, -6.806], [-4.487, 11.038, -6.686], [2.253, 3.297, -6.716], [0.014, 4.76, -6.757], [-2.242, 3.269, -6.773], [-4.501, 6.213, -4.5], [-2.25, 7.905, -4.5], [-4.501, 12.537, -4.5], [-6.751, 7.905, -4.5], [0.0, 6.213, -4.5], [2.25, 7.905, -4.5], [-4.501, 4.744, -2.25], [-2.25, 9.598, -2.25], [-4.501, 11.068, -2.25], [2.25, 3.273, -2.25], [0.0, 4.744, -2.25], [-2.25, 3.273, -2.25], [-4.501, 6.213, 0.0], [-2.25, 7.905, 0.0], [-4.501, 12.537, 0.0], [-6.751, 7.905, 0.0], [0.0, 6.213, 0.0], [2.25, 7.905, 0.0], [-4.501, 4.744, 2.25], [-2.25, 9.598, 2.25], [-4.501, 11.068, 2.25], [2.25, 3.273, 2.25], [0.0, 4.744, 2.25], [-2.25, 3.273, 2.25], [-4.501, 6.213, 4.5], [-2.25, 7.905, 4.5], [-4.501, 12.537, 4.5], [-6.751, 7.905, 4.5], [0.0, 6.213, 4.5], [2.25, 7.905, 4.5], [-4.492, 4.695, 6.686], [-2.263, 9.597, 6.747], [-4.491, 11.079, 6.784], [2.267, 3.254, 6.784], [0.004, 4.701, 6.714], [-2.234, 3.222, 6.786], [-4.567, 6.297, 8.803], [0.021, 6.142, 8.962], [-2.228, 7.825, 8.937], [2.299, 7.788, 9.01], [-4.403, 12.45, 9.112], [-6.768, 7.978, 9.119], [-2.259, 3.41, 10.979], [-4.576, 4.718, 10.937], [-2.224, 9.509, 11.165], [0.057, 4.707, 11.218], [2.363, 3.31, 11.453], [-4.381, 11.056, 11.404], [-4.61, 5.575, 13.443], [-2.627, 7.842, 13.478], [-2.672, 3.311, 13.727], [-0.769, 5.298, 13.744], [-6.42, 8.303, 14.238], [-3.503, 11.115, 14.125], [2.84, 6.461, 14.338], [-6.005, 10.442, 15.719], [-1.524, 2.535, 15.744], [-8.302, 7.3, 15.732], [-3.736, 8.826, 15.69], [-3.765, 4.136, 15.763], [-1.455, 7.278, 15.76], [-6.006, 5.766, 15.724], [0.776, 5.729, 15.83], [-1.496, 4.909, 17.045], [-1.515, 9.683, 17.016], [-3.737, 6.488, 17.053], [0.74, 3.344, 17.055], [-3.737, 11.24, 17.066], [0.736, 8.082, 17.091], [-6.002, 8.08, 17.122], [3.004, 6.492, 17.14], [-1.502, 2.553, 18.407], [-3.75, 8.866, 18.376], [-1.499, 7.299, 18.399], [-3.763, 4.133, 18.399], [-6.002, 10.455, 18.414], [-8.238, 7.289, 18.424], [-5.991, 5.704, 18.414], [0.742, 5.708, 18.465], [0.748, 3.334, 19.766], [3.006, 6.499, 19.782], [-1.507, 4.912, 19.768], [0.75, 8.086, 19.778], [-3.74, 6.498, 19.768], [-1.499, 9.657, 19.765], [-5.996, 8.074, 19.779], [-3.74, 11.234, 19.77], [-1.497, 2.542, 21.138], [0.744, 5.705, 21.143], [-3.75, 4.124, 21.137], [-1.498, 7.288, 21.132], [-5.999, 5.699, 21.137], [-3.745, 8.868, 21.115], [-8.248, 7.283, 21.127], [-5.997, 10.444, 21.118], [0.755, 8.072, 22.45], [-1.498, 4.916, 22.446], [-1.496, 9.653, 22.445], [-3.747, 6.496, 22.45], [-3.746, 11.236, 22.46], [-6.002, 8.082, 22.455], [3.006, 6.499, 22.451], [0.749, 3.329, 22.45], [-1.496, 7.278, 23.813], [-3.748, 4.12, 23.808], [-3.744, 8.868, 23.798], [-6.0, 5.699, 23.814], [-5.998, 10.448, 23.791], [-8.251, 7.285, 23.808], [0.751, 5.694, 23.819], [-1.488, 2.544, 23.822]]}}], "notes_on_the_results": {"notes": ["the chemical potentials given are in the middle of the range that the two crystals allow; the search could add or remove atoms at those, as if from a reservoir, and the interface energy includes what that gained; had the two crystals been their only source, with pure elements left over, the same cells would give about 2.1 J/m², or less if those elements reacted in turn", "at electron barriers under 0.14 eV the Fermi level is inside r²SCAN's own conduction band, whose electrons may hold the barrier up"]}, "run_times": ["structure search with the learned potential PET-MAD, 8 runs (103 to 160 atoms): 687 to 1,167 s each on 16 vCPUs (AMD EPYC).", "r²SCAN relaxation in our DFT code (160 atoms): 567 s on 16 vCPUs (AMD EPYC).", "r²SCAN single point in our DFT code (160 atoms): 384 s on 60 vCPUs (AMD EPYC)."]}